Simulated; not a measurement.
{"material": "amorphous SiO₂/largely crystalline HfO₂ with an oxide layer of 75% W and 25% Sr", "family": "dipole layers between amorphous silica and largely crystalline hafnia", "design": {"dopant": "W", "codopant": "Sr", "share": 25}, "added_cations_1e14_per_cm2": {"Sr": 1.81, "W": 5.44}, "method": "Learned potentials made this structure. NEP89 quenched the two films, and PET-MAD relaxed them, and then, with every mass set to 25 u, melted the middle of the stack at 5000 K, held it at 3200 K for 4.5 ps, cooled it to 1400 K in 9 ps and then to 100 K, and relaxed it. r²SCAN at 500 eV (PAW, Γ point, dipole correction) then relaxed it for up to 12 steps, towards 0.12 eV/Å. Atoms tagged 0 stayed where the potentials put them, and those tagged 2 moved as one body. The undoped stacks' and crystalline oxides' values were calculated beforehand in the DFT code, with the same PAW files. A threshold shift is the vacuum step of a blank, which is the same stack with a layer of HfO₂, less this stack's.", "check_against_measurements": "This method missed its check: for six elements, differences between mean shifts were 0.32 V off, where 0.25 was allowed and predicting no change gives 0.44. That supports a large change's direction, and not its size. The other quantities are unchecked. Measured with Sr alone, in other stacks: the most negative of five caps of unknown dose (Kirsch et al., Applied Physics Letters, 2008), whose shifts were 0.25 to 0.6 V in size (Sivasubramani et al., VLSI Symposium 2007). No measured shift was compared for W.", "limits": "There is no silicon channel, gate metal or fixed charge, and the layer was put at the interface by hand. The potentials have no explicit long-range electrostatics. PET-MAD's energies favour large dipoles more than r²SCAN's do, so it probably exaggerates differences between layers. The slab's free faces can set its gap. The melt's height is fixed by an assumed volume for each oxide, which the added thickness mostly repeats.", "note": "This is one small glass. Its step scatters from glass to glass by 0.6 to 1.2 V, depending on the layer, so only the mean of many is a prediction. A state's shares are as the DFT code divides it among the atoms, and another division would give other shares.", "zero_of_the_shifts": "The blank only adds HfO₂ to HfO₂, which should shift nothing, yet its vacuum step lies 0.26 ± 0.05 V from that of the stack with no layer, for an unknown cause. So the zero of these shifts is unsure by about that much, and those from the blank were mostly more negative than the measured ones.", "threshold_shift_of_all_cells_V": {"mean": -0.501, "standard_error": 0.077, "cells": 128, "mean_from_the_stack_with_no_layer": -0.236}, "r2SCAN": {"vacuum_step_hafnia_less_silica_eV": -1.234, "slab_gap_eV": 3.489, "highest_filled_state_shares": {"O": 0.96, "Si": 0.0, "Hf": 0.04, "W": 0.0, "Sr": 0.0}, "lowest_empty_state_shares": {"O": 0.38, "Si": 0.0, "Hf": 0.02, "W": 0.58, "Sr": 0.0}, "threshold_shift_V": -0.59, "largest_force_left_eV_per_angstrom": 0.094, "dopants": {"Sr": {"effective_coordination_number": 5.47, "oxygen_bond_angstrom": 2.545, "share_of_its_oxygens_on_Si": 0.0, "share_of_its_oxygens_on_Hf": 0.42}, "W": {"effective_coordination_number": 4.31, "oxygen_bond_angstrom": 1.827, "share_of_its_oxygens_on_Si": 0.08, "share_of_its_oxygens_on_Hf": 0.5}}, "Si_O_Si_bridges": 47, "oxygens_on_one_Si": 2, "O_O_bonds": 0}, "structure_from_the_learned_potentials": {"cell_angstrom": [10.5, 10.5, 30.0], "elements": "O Si O O O O O O Si Si O O O Si O O O Si O O Si O O O Si Si O Si Si Si Si O O O O O O Si Si O Si O Si O O O O O Si Si O O O Si O O O Si O O Si O Si O O Si Si O O O O O Hf O O O Hf O O O O O O O O O Hf O Hf O O O O O O O Hf O O O O O Hf O Hf O O O Hf O Hf Hf Hf O O O Hf O Hf Hf O O O Hf Hf O Hf O Hf O O Hf O O O Hf O Hf Hf Hf O Hf O O O O O O O O O O W O Sr W W O O Sr W O W O O O O W O O O O", "tags": "1100001100011111010100011011000110001000100101011100010010010101011010002121112222112222121221221112211112122222121211112112212221221111121221111111111111111111111111111111", "positions_angstrom": [[9.432, 4.005, 11.957], [0.707, 1.275, 9.153], [7.84, 9.416, 5.53], [8.157, 5.403, 7.319], [1.144, 0.239, 5.777], [3.814, 4.537, 5.517], [7.584, 8.958, 11.989], [6.92, 0.752, 9.49], [5.002, 1.686, 6.052], [2.759, 5.348, 6.48], [5.724, 2.92, 5.306], [5.225, 1.766, 12.437], [5.233, 9.596, 13.064], [4.559, 0.551, 13.31], [7.107, 4.948, 11.493], [5.676, 7.122, 12.037], [7.448, 3.324, 8.828], [8.653, 5.216, 11.188], [1.737, 1.59, 7.899], [2.974, 0.456, 12.829], [8.158, 5.497, 5.692], [0.932, 2.723, 5.579], [3.029, 6.828, 5.898], [9.172, 5.085, 9.659], [8.497, 8.214, 10.844], [9.995, 9.21, 8.582], [7.479, 8.424, 9.57], [0.286, 3.286, 11.417], [6.322, 9.556, 6.096], [4.019, 7.942, 6.514], [8.679, 4.283, 8.37], [5.28, 5.768, 9.848], [8.903, 6.784, 11.504], [1.177, 5.092, 6.379], [6.14, 9.698, 7.714], [0.122, 8.522, 5.534], [0.811, 2.062, 12.37], [4.744, 5.787, 8.376], [5.435, 4.437, 5.761], [9.903, 0.354, 8.632], [5.648, 5.628, 11.404], [5.652, 0.36, 5.436], [0.051, 3.935, 6.157], [4.683, 4.445, 11.991], [9.838, 3.474, 7.551], [5.313, 2.805, 10.022], [8.956, 8.503, 7.57], [1.562, 0.533, 10.373], [2.119, 1.286, 11.721], [6.309, 2.168, 8.934], [4.578, 7.365, 7.951], [5.369, 8.294, 5.682], [9.338, 4.465, 5.203], [5.94, 8.735, 11.9], [8.583, 6.984, 5.292], [2.973, 9.179, 6.423], [0.181, 2.644, 9.92], [1.333, 9.26, 6.38], [5.412, 1.902, 7.598], [3.063, 2.503, 11.215], [9.041, 8.372, 5.948], [4.887, 0.966, 14.852], [1.845, 1.586, 6.279], [9.874, 8.739, 10.144], [5.596, 4.886, 7.323], [4.608, 2.896, 11.449], [6.461, 9.682, 9.289], [3.397, 1.702, 5.87], [9.824, 6.124, 16.357], [3.217, 5.222, 8.063], [0.969, 8.95, 7.937], [6.674, 5.241, 5.062], [6.369, 7.811, 24.511], [3.761, 9.573, 21.339], [10.326, 6.072, 24.885], [4.116, 5.813, 21.209], [0.875, 6.941, 19.472], [6.556, 2.657, 21.081], [2.268, 9.568, 24.932], [5.072, 9.56, 24.881], [2.586, 4.313, 23.108], [10.367, 4.324, 22.921], [6.384, 9.07, 20.872], [9.229, 2.522, 21.345], [2.268, 6.062, 24.926], [7.842, 0.814, 23.12], [6.368, 0.811, 24.508], [7.514, 9.564, 24.938], [9.83, 0.836, 20.379], [10.373, 0.815, 22.925], [5.208, 0.838, 19.693], [10.318, 2.575, 24.875], [2.592, 0.813, 23.117], [4.869, 8.482, 18.733], [5.123, 7.805, 22.923], [7.845, 7.818, 23.127], [3.311, 7.541, 17.592], [0.618, 6.199, 13.987], [0.218, 8.707, 15.253], [5.115, 4.31, 22.915], [2.262, 2.567, 24.927], [3.578, 2.73, 21.282], [6.757, 0.519, 21.138], [7.777, 7.838, 18.501], [6.48, 2.49, 18.918], [10.375, 7.829, 22.932], [10.395, 0.296, 18.424], [7.839, 4.319, 23.115], [3.706, 6.062, 23.398], [7.509, 2.564, 24.926], [8.957, 6.068, 23.411], [1.118, 4.316, 24.505], [6.04, 4.644, 21.086], [5.121, 0.807, 22.92], [8.052, 4.002, 19.252], [5.071, 6.056, 24.877], [8.115, 7.845, 20.501], [8.667, 9.874, 21.296], [4.688, 7.836, 20.659], [4.641, 10.298, 17.726], [5.067, 2.563, 24.874], [0.022, 2.707, 19.162], [6.392, 9.619, 16.885], [1.124, 7.818, 24.515], [1.119, 0.817, 24.509], [6.455, 6.548, 20.59], [3.708, 9.564, 23.403], [7.514, 6.061, 24.936], [8.952, 2.568, 23.401], [9.564, 3.567, 16.48], [10.324, 9.576, 24.896], [3.702, 2.564, 23.397], [5.196, 4.076, 19.375], [2.816, 0.4, 18.627], [8.914, 5.968, 21.263], [3.109, 4.445, 19.869], [7.826, 7.884, 15.564], [6.364, 4.312, 24.503], [3.255, 0.872, 20.618], [8.961, 9.568, 23.415], [2.593, 7.816, 23.12], [9.873, 4.283, 20.544], [10.062, 8.162, 20.054], [1.272, 5.127, 20.5], [2.571, 2.893, 18.741], [1.223, 1.663, 16.556], [2.487, 6.642, 15.747], [1.14, 7.61, 17.579], [1.336, 4.558, 11.539], [5.161, 6.985, 16.597], [3.026, 6.692, 12.57], [5.914, 3.539, 14.79], [0.676, 7.098, 15.764], [3.417, 9.29, 16.653], [9.7, 0.29, 16.027], [6.309, 2.08, 15.632], [8.738, 4.675, 17.512], [7.731, 1.286, 14.987], [1.297, 0.92, 20.534], [4.129, 4.718, 16.111], [1.305, 1.579, 18.291], [2.73, 7.658, 19.693], [1.984, 5.43, 13.056], [7.36, 5.657, 16.94], [3.14, 5.534, 18.222], [9.977, 5.47, 18.739], [7.234, 3.022, 17.083], [6.798, 7.813, 16.927], [2.799, 4.293, 14.11], [5.238, 1.749, 17.26], [7.836, 1.028, 19.484], [5.373, 9.362, 10.476]]}, "structure_after_r2SCAN": {"cell_angstrom": [10.5, 10.5, 30.0], "elements": "O Si O O O O O O Si Si O O O Si O O O Si O O Si O O O Si Si O Si Si Si Si O O O O O O Si Si O Si O Si O O O O O Si Si O O O Si O O O Si O O Si O Si O O Si Si O O O O O Hf O O O Hf O O O O O O O O O Hf O Hf O O O O O O O Hf O O O O O Hf O Hf O O O Hf O Hf Hf Hf O O O Hf O Hf Hf O O O Hf Hf O Hf O Hf O O Hf O O O Hf O Hf Hf Hf O Hf O O O O O O O O O O W O Sr W W O O Sr W O W O O O O W O O O O", "tags": "1100001100011111010100011011000110001000100101011100010010010101011010002121112222112222121221221112211112122222121211112112212221221111121221111111111111111111111111111111", "positions_angstrom": [[9.392, 3.978, 11.932], [0.688, 1.286, 9.135], [7.84, 9.416, 5.53], [8.157, 5.403, 7.319], [1.144, 0.239, 5.777], [3.814, 4.537, 5.517], [7.536, 8.932, 11.985], [6.906, 0.748, 9.499], [5.002, 1.686, 6.052], [2.759, 5.348, 6.48], [5.724, 2.92, 5.306], [5.135, 1.716, 12.412], [5.184, 9.582, 13.057], [4.425, 0.502, 13.251], [7.074, 4.947, 11.512], [5.587, 7.106, 12.04], [7.448, 3.324, 8.828], [8.619, 5.205, 11.193], [1.737, 1.59, 7.899], [2.88, 0.361, 12.722], [8.158, 5.497, 5.692], [0.932, 2.723, 5.579], [3.029, 6.828, 5.898], [9.144, 5.092, 9.662], [8.469, 8.206, 10.839], [9.995, 9.21, 8.582], [7.455, 8.412, 9.564], [0.263, 3.284, 11.404], [6.322, 9.556, 6.096], [4.019, 7.942, 6.514], [8.679, 4.283, 8.37], [5.285, 5.761, 9.843], [8.871, 6.777, 11.498], [1.177, 5.092, 6.379], [6.14, 9.698, 7.714], [0.122, 8.522, 5.534], [0.772, 2.048, 12.337], [4.744, 5.787, 8.376], [5.435, 4.437, 5.761], [9.903, 0.354, 8.632], [5.607, 5.606, 11.407], [5.652, 0.36, 5.436], [0.051, 3.935, 6.157], [4.622, 4.429, 11.966], [9.838, 3.474, 7.551], [5.306, 2.8, 10.025], [8.956, 8.503, 7.57], [1.517, 0.506, 10.326], [2.055, 1.261, 11.668], [6.305, 2.168, 8.939], [4.578, 7.365, 7.951], [5.369, 8.294, 5.682], [9.338, 4.465, 5.203], [5.889, 8.714, 11.895], [8.583, 6.984, 5.292], [2.973, 9.179, 6.423], [0.173, 2.659, 9.898], [1.333, 9.26, 6.38], [5.412, 1.902, 7.598], [3.014, 2.474, 11.171], [9.041, 8.372, 5.948], [4.535, 0.946, 14.806], [1.845, 1.586, 6.279], [9.846, 8.737, 10.142], [5.596, 4.886, 7.323], [4.553, 2.874, 11.431], [6.445, 9.68, 9.291], [3.397, 1.702, 5.87], [9.105, 6.253, 16.15], [3.217, 5.222, 8.063], [0.969, 8.95, 7.937], [6.674, 5.241, 5.062], [5.487, 8.06, 24.5], [2.865, 9.802, 21.318], [9.443, 6.321, 24.874], [3.235, 6.05, 21.19], [-0.002, 7.201, 19.339], [5.733, 2.915, 21.091], [1.385, 9.817, 24.921], [4.19, 9.809, 24.87], [1.704, 4.562, 23.097], [9.484, 4.573, 22.91], [5.514, 9.322, 20.884], [8.397, 2.794, 21.336], [1.386, 6.312, 24.915], [6.96, 1.063, 23.11], [5.486, 1.06, 24.497], [6.632, 9.814, 24.927], [8.99, 1.087, 20.4], [9.49, 1.064, 22.914], [4.36, 1.109, 19.704], [9.436, 2.824, 24.864], [1.709, 1.062, 23.106], [4.033, 8.731, 18.729], [4.24, 8.054, 22.912], [6.962, 8.067, 23.116], [2.532, 7.764, 17.515], [0.217, 6.059, 13.896], [-0.333, 8.648, 14.902], [4.233, 4.559, 22.904], [1.38, 2.816, 24.916], [2.728, 2.999, 21.251], [5.895, 0.763, 21.134], [6.922, 8.074, 18.575], [5.682, 2.756, 18.923], [9.492, 8.078, 22.921], [9.61, 0.449, 18.486], [6.956, 4.568, 23.104], [2.824, 6.311, 23.387], [6.627, 2.814, 24.916], [8.074, 6.317, 23.4], [0.236, 4.566, 24.494], [5.168, 4.889, 21.1], [4.239, 1.056, 22.909], [7.217, 4.296, 19.211], [4.189, 6.305, 24.866], [7.265, 8.084, 20.57], [7.819, 10.109, 21.302], [3.812, 8.076, 20.635], [3.8, 10.56, 17.767], [4.185, 2.812, 24.863], [-0.904, 2.929, 19.092], [5.648, 9.957, 17.012], [0.242, 8.067, 24.504], [0.236, 1.066, 24.498], [5.594, 6.792, 20.618], [2.825, 9.813, 23.392], [6.632, 6.31, 24.925], [8.069, 2.817, 23.39], [8.721, 3.796, 16.43], [9.442, 9.825, 24.885], [2.82, 2.813, 23.386], [4.378, 4.288, 19.376], [1.986, 0.7, 18.632], [8.057, 6.201, 21.252], [2.286, 4.709, 19.766], [7.322, 8.422, 15.734], [5.482, 4.561, 24.492], [2.402, 1.132, 20.625], [8.078, 9.817, 23.404], [1.71, 8.065, 23.109], [9.001, 4.534, 20.474], [9.19, 8.387, 19.998], [0.414, 5.377, 20.343], [1.633, 3.203, 18.647], [0.306, 1.778, 16.535], [1.898, 6.775, 15.713], [0.363, 7.743, 17.412], [1.308, 4.555, 11.556], [4.483, 7.448, 16.476], [2.772, 6.79, 12.677], [5.457, 3.553, 14.648], [0.059, 7.089, 15.566], [2.62, 9.563, 16.642], [9.03, -0.039, 16.094], [5.742, 2.186, 15.662], [7.9, 4.93, 17.411], [7.284, 1.457, 15.3], [0.453, 1.279, 20.53], [4.049, 5.091, 16.169], [0.416, 1.827, 18.264], [1.869, 7.855, 19.604], [1.78, 5.474, 13.114], [6.574, 6.006, 16.785], [2.611, 5.776, 18.144], [9.111, 5.736, 18.63], [6.354, 3.436, 17.096], [6.107, 8.192, 16.95], [2.631, 4.426, 14.216], [4.544, 1.945, 17.221], [7.008, 1.282, 19.501], [5.348, 9.35, 10.465]]}, "run_times": ["melt and quench of 2 cells with the learned potential PET-MAD, 64 runs (172 atoms): 2,326 to 5,954 s each on 4 vCPUs (AMD EPYC, Intel Xeon).", "r²SCAN relaxation, 128 runs (172 atoms): 147 to 1,812 s each on 16 vCPUs (AMD EPYC, Intel Xeon).", "HSE06 single point, 4 runs (172 atoms): 486 to 867 s each on 16 vCPUs (AMD EPYC, Intel Xeon)."]}